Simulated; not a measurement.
{"fragment": "Mo(CH2CHCCH2)", "formula": "MoC4H5", "face": "Mo(110)", "about": "Part of a network of reactions for the thermal atomic layer deposition of Mo on itself. The slab was cut from the crystal at rev-vdW-DF2's lattice (a = 3.149 Å), and is 6.7 Å thick, with its lowest 50% of atoms held. In rev-vdW-DF2's tests of this slab with Cl, CO and an adatom, a finer k-mesh than the energies' moved an energy of adsorption by up to 0.03 eV (1.5%), a wider cell (where the site was the same) by 0.02 eV (0.8%), and more held layers by 0.02 eV (0.9%), where the percentages are of those energies' mean size. ", "method": "Plane-wave PAW DFT. rev-vdW-DF2 made the structures and vibrations, from starts that learned potentials proposed, and r²SCAN+rVV10, optB88-vdW and RPBE are single points on those structures. optB88-vdW is close kin to rev-vdW-DF2, so their agreement shows little, and RPBE has no dispersion, so it binds large fragments too weakly. A star marks what is adsorbed. Each fragment is alone in its cell on a clean face, where a film that grows is crowded and rough. Energies are electronic, with no zero-point energy unless they say so. The slab is Mo64, with its lowest 32 atoms held, in a cell of 1.12 nm² by 22.5 Å, with a dipole correction. Its k-mesh is 2×2 shifted for structures and 3×3 for energies, which are extrapolated from a Gaussian smearing of 0.2 eV. Each energy had a search for lower electronic states. rev-vdW-DF2's also tested for a magnet, and the other methods have spin only where it found one. Free molecules and solids were relaxed in rev-vdW-DF2 too, in cells and meshes of their own, and each method has one cutoff for them and the slab. Atoms count as bonded within 1.22 times the sum of their covalent radii plus 0.1 Å, and hollows of different stacking aren't told apart. Wavenumbers are with the slab held still, so by the reduced mass the stretch of a bond to one of its atoms is too low, by up to about half where that atom is much the lighter.", "search": "The learned potential PET-MAD relaxed 112 starts, which were made by docking it at random sites. It then tried 96 changes to the lowest. Another learned potential relaxed 144 more starts. DFT relaxed 6 of the proposed structures.", "known_errors": ["Against 9 binding energies of H, O and small molecules on Ru, Rh and Ir, derived from measurements, the mean absolute error was 0.33 eV (29% of the mean size) in rev-vdW-DF2, 0.49 (43%) in r²SCAN+rVV10, 0.33 (29%) in optB88-vdW and 0.29 (25%) in RPBE. In rev-vdW-DF2, all of them were too strong. RPBE's error is mostly that of NH₃ and two alkanes, which it binds too weakly or not at all. In rev-vdW-DF2, 7 differences between them of over 0.2 eV (0.61 on average) were 25% off, and 100% had the right sign. So rev-vdW-DF2 missed our pass mark (0.2 eV and 25%, with differences under 50% off and 85% right in sign). Trends between faces are barely tested. No measured case had a halogen, a precursor or a large ligand, or was on Mo or a compound.", "In all 26 whole reactions that were checked against tabulated enthalpies (of metal halides, carbonyls and RuO₄), all four methods put the way from the gaseous precursor to the film too far uphill, by a mean 1.6 to 1.9 eV a molecule (47% to 57% of the mean size). Their spread doesn't show this error, and how it's shared among the steps is unknown.", "A random 75 early fragments were searched again, about three times as hard and from another seed. In rev-vdW-DF2 that found a state over 0.1 eV lower (3% of a mean formation energy) in 6 of them, by at most 0.8 eV. The larger ones among them had had about 50 to 65 starts on PET-MAD, where later ones have 112."], "first_starts_that_became_something_else_on_PET-MAD": {"Mo(CH2CCCH2)* + H*": 5, "Mo(CH2CCHCH)* + H*": 3}, "formation_energy_eV": {"reaction": "Mo(solid) + 4 CH4(g) → Mo(CH2CHCCH2)* + 5.5 H2(g)", "rev-vdW-DF2": 3.48, "r²SCAN+rVV10": 3.83, "optB88-vdW": 3.55, "RPBE": 5.05, "range": "1.57 eV, 39% of their mean size (0.35 eV without RPBE)", "signs": "agree"}, "in_rev-vdW-DF2": {"bonded": "Mo to 4 Mo; C to 2 Mo; C to 3 Mo (×2); C to 1 Mo; H to 1 Mo", "bonds_to_the_slab_Å": {"Mo1–Mo(s)": [2.41, 2.42, 2.57, 3.09], "C2–Mo(s)": [2.25, 2.56], "C5–Mo(s)": [2.16, 2.38, 2.69], "C6–Mo(s)": [2.22], "C8–Mo(s)": [2.35, 2.43, 2.48], "H10–Mo(s)": [2.04]}, "own_bonds_Å": {"C2–C5": 1.48, "C5–C6": 1.43, "C6–C8": 1.49, "C8–H10": 1.16}, "bader_charge_e": -1.37, "bader_charges_e": {"Mo1": 0.02, "C2": -0.36, "C5": -0.47, "C6": -0.17, "C8": -0.43}, "work_function_eV": {"clean": 4.84, "with_it": 4.11}, "d_band_centre_of_the_bonded_atoms_when_clean_eV": -0.21, "largest_move_of_a_slab_atom_Å": 0.12, "wavenumbers_cm-1": "81 113 173 230 233 247 315 359 394 434 473 493 519 640 765 879 953 980 1003 1067 1101 1186 1316 1335 1355 2278 2637 2881 2909 3020", "poses_and_their_eV_above_it_on_the_structures_mesh": [["Mo to 4 Mo; C to 2 Mo; C to 3 Mo (×2); C to 1 Mo; H to 1 Mo", 0.0], ["Mo to 4 Mo; C to 3 Mo; H to 1 Mo; C to 2 Mo (×3)", 0.06], ["Mo to 4 Mo; C to 3 Mo; C to 1 Mo; C to 2 Mo (×2); H to 1 Mo", 0.14], ["Mo to 3 Mo; C to 3 Mo (×2); H to 1 Mo (×2); C to 2 Mo; C to 1 Mo", 0.33], ["Mo to 4 Mo; C to 1 Mo (×2); C to 3 Mo (×2); H to 1 Mo", 0.35]], "structure_Å": "Mo1 0.00 0.00 1.80; C2 -1.96 -3.05 1.96; H3 -0.87 -3.20 2.19; H4 -2.52 -3.60 2.74; C5 -2.31 -1.62 1.72; C6 -3.40 -0.89 2.26; H7 -4.07 -1.32 3.03; C8 -3.59 0.52 1.84; H9 -4.40 1.04 2.40; H10 -2.62 1.11 2.05; Mo(s) -1.16 -1.06 -0.02; Mo(s) -2.11 1.49 0.11; Mo(s) 1.58 -1.09 0.09; Mo(s) 0.60 1.53 0.02; Mo(s) -3.02 -3.61 0.05; Mo(s) -0.31 -3.69 0.10; Mo(s) -3.95 -1.03 0.12; Mo(s) -4.89 1.50 0.04"}, "doubts": ["Some of these results are doubtful; see the notes after them."], "notes_on_the_results": {"doubts": ["In DFT 1 of its 6 starts didn't stay whole, and the lowest of those became Mo* + CH2CHCCH2*, so this minimum may be a high and short-lived one, whose energy is no guide to how strongly the face binds it."]}, "run_times": ["a search for a fragment's poses with the learned potential PET-MAD (74 atoms): 660 s on 16 vCPUs (AMD EPYC).", "relaxations with a learned potential, and not DFT (74 atoms): 27 s on one shared H100.", "rev-vdW-DF2 relaxation of a slab, 7 runs (64 to 74 atoms): 29 to 251 s each on 16 vCPUs (AMD EPYC).", "rev-vdW-DF2 single point on a slab, with a search for lower electronic states, 4 runs (64 to 74 atoms): 19 to 529 s each on 16 vCPUs (AMD EPYC, Intel Xeon).", "r²SCAN+rVV10 single point on a slab, with a search for lower electronic states, 2 runs (64 to 74 atoms): 123 to 137 s each on 16 vCPUs (AMD EPYC).", "optB88-vdW single point on a slab, with a search for lower electronic states, 2 runs (64 to 74 atoms): 37 to 64 s each on 16 vCPUs (AMD EPYC).", "RPBE single point on a slab, with a search for lower electronic states, 2 runs (64 to 74 atoms): 32 to 41 s each on 16 vCPUs (AMD EPYC).", "rev-vdW-DF2 force constants of an adsorbate by finite differences in the DFT code, 2 runs (74 atoms): 598 to 1,524 s each on 16 vCPUs (Intel Xeon)."]}